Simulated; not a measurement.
{"formula": "C8H5LiO4", "space_group": "P2_1/c", "property": "Bader charges", "method": {"name": "r²SCAN+rVV10, with Bader's analysis of the density", "program": "our DFT code", "known_error": "In our tests on over 100 crystals, our DFT code's and VASP's mean charges of an element differed by 0.01 e in the median, and by about 0.3 e at most, in perchlorates, where our DFT code's match a calculation with all the electrons."}, "notes": ["Sites are numbered by element in the order of the structure's list, and are given only where an element's atoms differ by 0.05 e or more.", "A Bader charge is not an oxidation state: in a salt it's usually smaller, and in an alloy it also counts how the atoms share the space.", "Our own script averages the atoms' charges, and gives any maximum of the density on a bond between two like atoms of a non-metal or metalloid to those atoms.", "The remaining notes are on the crystal's structure and ground state.", "The gap in r²SCAN+rVV10 is typically 20 to 30% too narrow, by our tests."], "caution": "The crystal's structure or ground state is in some doubt; see the notes after the results.", "structure": {"cell": {"a": 5.036, "b": 15.908, "c": 8.291, "beta": 88.6}, "sites": [["Li", "4e", 0.1996, 0.052, 0.0421], ["H", "4e", 0.0499, 0.1876, 0.1451], ["H", "4e", 0.0837, 0.5521, 0.9477], ["H", "4e", 0.1574, 0.1636, 0.694], ["H", "4e", 0.4213, 0.0397, 0.7504], ["H", "4e", 0.4336, 0.2383, 0.3265], ["C", "4e", -0.0019, 0.68, 0.8885], ["C", "4e", 0.0598, 0.7362, 0.4158], ["C", "4e", 0.1349, 0.6173, 0.9673], ["C", "4e", 0.2664, 0.7146, 0.5172], ["C", "4e", 0.3295, 0.6245, 0.5486], ["C", "4e", 0.3382, 0.6382, 0.0719], ["C", "4e", 0.4084, 0.7221, 0.093], ["C", "4e", 0.4655, 0.5731, 0.1709], ["O", "4e", 0.1631, 0.5692, 0.5113], ["O", "4e", 0.3446, 0.0878, 0.2428], ["O", "4e", 0.351, 0.4989, 0.1643], ["O", "4e", 0.4489, 0.1074, 0.8892]], "relaxed_in": "r²SCAN+rVV10", "starting_structure": "a measured one from the Crystallography Open Database"}, "values": {"mean_charges_e": {"Li": 0.91, "H": 0.2, "C": 0.41, "O": -1.3}, "charges_of_unlike_sites_e": {"H1": 0.09, "H2": 0.09, "H3": 0.09, "H4": 0.65, "H5": 0.1, "C1": -0.02, "C2": -0.04, "C3": -0.02, "C4": -0.01, "C5": 1.72, "C6": 0.0, "C7": -0.02, "C8": 1.66, "O1": -1.34, "O2": -1.29, "O3": -1.23, "O4": -1.32}, "mean_basin_volumes_Å3": {"Li": 3.1, "H": 4.9, "C": 9.1, "O": 16.4}}, "ground_state": {"method": "r²SCAN+rVV10", "program": "our DFT code", "energy_above_hull_meV_per_atom": 156, "magnetic_order": "none"}, "notes_on_the_results": {"notes": ["The remaining notes are on the crystal's structure and ground state.", "Its volume ends 5% smaller than in the measured structure from which it began."]}, "run_times": {"this_property": ["Our DFT code, r²SCAN+rVV10 single point with Bader charges (72 atoms, 64 k-points): 50 s on 16 vCPUs (AMD EPYC)."]}}